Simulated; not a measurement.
{"formula": "Sr3Al2P4", "space_group": "C2/c", "property": "large polarons", "method": {"name": "r²SCAN, by Fröhlich's model and Feynman's solution of it, from the band masses, the Born charges and the vibrations at Γ", "program": "dft", "known_error": "In our tests on six simple semiconductors and halides, the electrons' coupling lay within 20% of the value that follows from measurements in five (listed by Devreese, arXiv:cond-mat/0004497) and was half of it in CuCl (whose measured phonon we took from memory), and holes, edges of d or f bands and compounds of Pb, Bi or Po weren't tested."}, "notes": ["Masses are in electron masses, at the polar phonons' energy from each band edge, and α is the Fröhlich coupling. The model leaves out short-range forces, which can trap a carrier whatever its α.", "The remaining notes are on the crystal's structure and ground state.", "The gap in r²SCAN is typically 20 to 30% too narrow, by our tests."], "caution": "The crystal's structure or ground state is in some doubt; see the notes after the results.", "structure": {"cell": {"a": 13.198, "b": 10.184, "c": 6.682, "beta": 91.23}, "sites": [["Sr", "4e", 0, 0.0983, 0.25], ["Sr", "8f", 0.1225, 0.3692, 0.5427], ["Al", "8f", 0.2051, 0.1231, 0.9197], ["P", "8f", 0.1186, 0.3224, 0.0238], ["P", "8f", 0.1609, 0.0789, 0.579]], "relaxed_in": "r²SCAN", "starting_structure": "a calculated one from the Materials Project"}, "values": {"electron_frohlich_coupling": 1.29, "electron_polaron_binding_meV": 43, "electron_polaron_mass_m_e": 0.94, "hole_frohlich_coupling": 1.05, "hole_polaron_binding_meV": 36, "hole_polaron_mass_m_e": 0.56, "mean_longitudinal_polar_phonon_meV": 33}, "ground_state": {"method": "r²SCAN", "program": "dft", "energy_above_hull_meV_per_atom": 0, "magnetic_order": "none"}, "notes_on_the_results": {"notes": ["ε∞ is 7.29 and ε₀ is 14.9, and 1/ε∞ − 1/ε₀, as a mean over directions, is 0.0699. The longitudinal polar modes that screen most lie between 18 and 53 meV.", "Electrons, at Γ: the conductivity mass is 0.72, and α uses ⟨√m⟩² = 0.77. Summed over the polar modes, α is 1.29, and with a mean phonon of 33 meV the length √(ħ/2mω) is 12.3 Å. The polaron is bound by 43.0 meV, and its mass is 0.94. By direction and band, the masses run from about 0.54 to 1.6 or more, so one mass stands for them only roughly.", "Holes, at Γ: the conductivity mass is 0.43, and α uses ⟨√m⟩² = 0.54. Summed over the polar modes, α is 1.05, and with a mean phonon of 34 meV the length √(ħ/2mω) is 14.5 Å. The polaron is bound by 35.7 meV, and its mass is 0.56. With the band's anisotropy, the coupling is taken to add to the polaron's mass as α = 1.42 would in a round band. By direction and band, the masses run from about 0.19 to 1.4 or more, so one mass stands for them only roughly.", "The remaining notes are on the crystal's structure and ground state.", "Learned potentials relaxed some other structures of this formula and put them higher, and DFT didn't calculate them, so one may still be lower."]}, "run_times": {"this_property": ["r²SCAN DFPT Γ-point phonons, permittivity and Born charges with their ground state (18 atoms, 32 k-points, 64-point k-mesh for the field's response in a reduced basis): 6.8 min on 16 vCPUs (AMD EPYC).", "r²SCAN single point with band energies (18 atoms, 24 k-points, bands at 105 k-points): 16 s on 16 vCPUs (AMD EPYC).", "Together these used 1.9 vCPU-hours."]}}